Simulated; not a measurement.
{"formula": "SrFe3(CO3)4", "space_group": "R3", "property": "relaxed structure and formation energy", "method": {"name": "r²SCAN+U (U = 2.5 eV on Fe)", "program": "dft", "known_error": "On oxides and halides with a U in our tests, it missed measured formation enthalpies by 0.03 eV per atom and volumes by 1% on average. Its competing phases and elements may have used one too. Put on one zero, their energies agreed within 0.13 meV per atom in nine of ten, but about one magnetic run in fifty ended in another state."}, "notes": ["A learned potential took the relaxation's first steps, and DFT finished it. No distortion of lower symmetry was looked for, except any that an order of spins or orbitals brings, so the crystal may be unstable against one.", "The hull is built from a list of measured and predicted phases of these elements, in the same method. Most of those were relaxed by a learned potential and then loosely by DFT, which in a few left the potential's cell as it was.", "The energies of the metals with a U, and of O₂, F₂ and Cl₂, each have a shift that is fitted to measured formation enthalpies.", "A label such as C1 counts that element's sites, in the structure's order.", "Our list of phases has no other structure of this formula, so none was compared.", "Its gap is called direct or indirect in the zone of the magnetic cell, which is twice as large as the crystal's primitive cell and folds its bands.", "In our tests on oxides, the gap in r²SCAN with a U missed measured ones by 0.5 eV on average, and was about as often too wide as too narrow.", "r²SCAN+U can choose the wrong magnetic order, or give one to a crystal that really has none.", "With a U, an order of the d orbitals can distort a crystal far more than it really does."], "caution": "Some of these results are doubtful; see the notes after them.", "structure": {"cell": {"a": 9.673, "c": 8.084}, "sites": [["Sr", "3a", 0, 0, 0], ["Fe", "9b", 0.008, 0.5469, 0.0236], ["C", "3a", 0, 0, 0.527], ["C", "9b", 0.1232, 0.3361, 0.8605], ["O", "9b", 0.0017, 0.1934, 0.206], ["O", "9b", 0.016, 0.5959, 0.5452], ["O", "9b", 0.1219, 0.4435, 0.5], ["O", "9b", 0.134, 0.1323, 0.5274]], "relaxed_in": "r²SCAN+U (U = 2.5 eV on Fe)", "before_relaxation": {"source": "a calculated one from the Alexandria database", "space_group": "R32", "cell": {"a": 9.789, "c": 8.23}, "sites": [["Sr", "3a", 0, 0, 0], ["Fe", "9d", 0.5405, 0, 0], ["C", "3b", 0, 0, 0.5], ["C", "9e", 0.4568, 0, 0.5], ["O", "9e", 0.5905, 0, 0.5], ["O", "9e", 0.867, 0, 0.5], ["O", "18f", 0.0062, 0.2074, 0.1858]]}}, "values": {"formation_energy_eV_per_atom": -1.819, "energy_above_hull_meV_per_atom": 27, "band_gap_eV": 3.15, "gap_is_direct": false, "least_direct_gap_eV": 3.17, "density_g_per_cm3": 3.77, "volume_Å3_per_atom": 10.92, "magnetic_order": "antiferromagnetic", "kind_of_order_is_decided_in_this_method": true, "net_moment_μB_per_formula_unit": 0.0, "dimensions_of_bonding": 3, "is_polar": true, "nearest_neighbours_Å": {"C–O": 1.27, "Fe–O": 2.06, "Sr–O": 2.5}, "neighbours": {"Sr": "9 O (6 at 2.50 and 3 at 2.96 Å) [3 more O at 3.50 Å]", "Fe": "6 O at 2.06 to 2.25 Å [FeO₆ octahedron, angles 76 to 99°]", "C1 and C2": "3 O at 1.27 to 1.30 Å", "O1 and O3": "1 C at 1.27 to 1.28 Å, 1 Fe at 2.06 to 2.12 Å (C–O–Fe 128 to 142°) and 1 Sr at 2.50 Å", "O2": "1 C at 1.30 Å, 2 Fe at 2.13 and 2.25 Å and 1 Sr at 2.96 Å", "O4": "1 C at 1.29 Å and 2 Fe at 2.14 and 2.19 Å"}, "shortest_distances_of_other_pairs_Å": {"Sr–C": 3.06, "Fe–Fe": 3.4, "Sr–Fe": 3.82}, "lowest_mixture_of_other_formulas": [{"formula": "FeCO3", "space_group": "C2/c", "share_of_atoms": 0.75, "formation_energy_eV_per_atom": -1.61, "structure_is_from": "the Materials Project"}, {"formula": "SrCO3", "space_group": "Pnma", "share_of_atoms": 0.25, "formation_energy_eV_per_atom": -2.552, "structure_is_from": "the Materials Project"}], "energy_above_that_mixture_meV_per_atom": 27}, "notes_on_the_results": {"notes": ["The crystal's relaxation began in space group R32 with 20 atoms in the primitive cell, and didn't keep that symmetry.", "Through its 9 O, Sr shares edges with 3 Fe and 3 C, and corners with 6 Fe and 3 C. Through its 6 O, Fe shares edges with 1 Sr and 2 Fe, and corners with 2 Sr and 6 C. Through its 3 O, C1 shares corners with 6 Fe. Through its 3 O, C2 shares an edge with 1 Sr, and corners with 1 Sr and 4 Fe.", "The formation energy is relative to fcc Sr (ferromagnetic in r²SCAN, unlike the real metal; the moments lower that metal by about 8 meV per Sr atom), Fe's fitted energy, graphite and O₂'s fitted energy.", "Occupations of the d shells' natural orbitals, out of 1 for each spin, with U = 2.5 eV on Fe: Fe, majority 1.00 × 3, 0.99 × 2 and minority 0.99, 0.10, 0.08, 0.03, 0.02.", "The electrons with a U may settle in several states, and this is the lowest that a search found in this cell. The orbitals with a U have less symmetry than the starting structure, and the atoms were free to follow."]}, "run_times": {"relaxation_and_ground_state": ["The learned potential PET-OMat, first guess at the structure, which DFT may not use (20 atoms): 11 s on 4 vCPUs (AMD EPYC).", "r²SCAN+U single point, 8 runs (20 atoms): from 10 s (54 k-points, light settings) to 39 s (54 k-points, spin-polarised) on 4 vCPUs (AMD EPYC), summing to 4.2 min.", "r²SCAN+U single point, 13 runs (spin-polarised): from 12 s (40 atoms, 12 k-points, light settings) to 3.0 min (40 atoms, 88 k-points) on 16 vCPUs (AMD EPYC), summing to 8.8 min.", "r²SCAN+U search for the lowest filling of the orbitals, 2 runs (20 atoms, 3×3×3 k-mesh, spin-polarised, light settings): 6.2 to 7.2 min each on 4 vCPUs (AMD EPYC).", "r²SCAN+U search for the lowest filling of the orbitals (40 atoms, 8 k-points, spin-polarised, light settings): 48 s on 16 vCPUs (AMD EPYC).", "r²SCAN+U relaxation, 2 runs (20 atoms, 54 k-points, spin-polarised): 12 s (2 steps) and 25 s (7 steps) on 16 vCPUs (AMD EPYC).", "r²SCAN+U single point with band energies, 3 runs (40 atoms, 88 k-points, spin-polarised): from 1.9 min (bands at 17 k-points) to 3.7 min (bands at 117 k-points) on 16 vCPUs (AMD EPYC), summing to 8.0 min.", "Together these used 6.0 vCPU-hours."]}}